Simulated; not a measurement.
{"formula": "NaGeSe2", "space_group": "P2/m", "property": "spin–orbit splittings at the band edges", "method": {"name": "r²SCAN with spin–orbit coupling", "program": "dft", "known_error": "In our tests on 11 semiconductors with no atom heavier than tellurium, r²SCAN's split-off energies were typically 5% under the measured ones (in Carrier and Wei, arXiv:cond-mat/0403409), while its gaps are usually too narrow, and its spin splittings have had only one test against measurement (Sakano et al., arXiv:1205.3005)."}, "notes": ["The bands, and so the gap, were made self-consistent with spin–orbit coupling, with no atom moved.", "The crystal has an inversion, which with time reversal keeps every level twofold, so no band's spins are split.", "Coordinates of k are in the reciprocal axes of the conventional cell."], "caution": "The crystal's structure or ground state is in some doubt; see the notes after the results.", "structure": {"cell": {"a": 6.935, "b": 3.798, "c": 8.382, "beta": 109.93}, "sites": [["Na", "1a", 0, 0, 0], ["Na", "1g", 0.5, 0, 0.5], ["Ge", "2n", 0.0401, 0.5, 0.6536], ["Se", "2m", 0.2713, 0, 0.7632], ["Se", "2n", 0.236, 0.5, 0.2563]], "relaxed_in": "r²SCAN+rVV10", "starting_structure": "a calculated one from the Alexandria database"}, "values": {"r²SCAN_gap_without_the_coupling_eV": 0.59, "r²SCAN_gap_with_the_coupling_eV": 0.58, "valence_top_at": "Γ", "conduction_bottom_at": "zone-boundary point k = (0, 0, 0.5)", "valence_spin_splitting_meV": 0, "valence_spin_splitting_coefficient_α_eV_Å": 0, "conduction_spin_splitting_meV": 0, "conduction_spin_splitting_coefficient_α_eV_Å": 0}, "ground_state": {"method": "r²SCAN+rVV10", "program": "dft", "energy_above_hull_meV_per_atom": 10, "magnetic_order": "none"}, "notes_on_the_results": {"notes": ["Without the coupling, neither edge is a threefold level that lies clear of the other bands, so no split-off energy is given.", "The remaining notes are on the crystal's structure and ground state.", "The crystal lies 10 meV per atom above another structure of this formula, one built by analogy with a form of LiGeSe₂, in space group P-1.", "At its size, the gap in r²SCAN+rVV10 is typically 20 to 40% too narrow, by our tests, and can be under half the real one."]}, "run_times": {"this_property": ["r²SCAN single point, 2 runs (8 atoms): 5 s (50 k-points) and 18 s (192 k-points) on 4 vCPUs (Intel Xeon).", "r²SCAN single point with band energies (8 atoms, 120 k-points, bands at 192 k-points): 13 s on 16 vCPUs (Intel Xeon).", "r²SCAN single point with band energies (8 atoms, 120 k-points, bands at 21 k-points): 17 s on 4 vCPUs (Intel Xeon).", "r²SCAN+SOC single point with band energies (8 atoms, 72 k-points, with a search for the band edges over many further k-points): 17 s on 16 vCPUs (Intel Xeon).", "Together these used 11 vCPU-minutes."]}}